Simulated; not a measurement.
{"formula": "C12H11N3OS", "space_group": "P-1", "property": "spin–orbit splittings at the band edges", "method": {"name": "r²SCAN with spin–orbit coupling", "program": "dft", "known_error": "In our tests on 11 semiconductors with no atom heavier than tellurium, r²SCAN's split-off energies were typically 5% under the measured ones (in Carrier and Wei, arXiv:cond-mat/0403409), while its gaps are usually too narrow, and its spin splittings have had only one test against measurement (Sakano et al., arXiv:1205.3005)."}, "notes": ["The bands, and so the gap, were made self-consistent with spin–orbit coupling, with no atom moved.", "The crystal has an inversion, which with time reversal keeps every level twofold, so no band's spins are split.", "Coordinates of k are in the reciprocal axes of the conventional cell.", "The remaining notes are on the crystal's structure and ground state.", "In a crystal of molecules, the gap in r²SCAN+rVV10 was typically 35 to 45% narrower than by G₀W₀ in our tests."], "values": {"r²SCAN_gap_without_the_coupling_eV": 2.44, "r²SCAN_gap_with_the_coupling_eV": 2.44, "valence_top_at": "zone-boundary point k = (0.5, 0, 0.5)", "conduction_bottom_at": "zone-boundary point k = (0.5, 0, 0.5)", "valence_spin_splitting_meV": 0, "valence_spin_splitting_coefficient_α_eV_Å": 0, "conduction_spin_splitting_meV": 0, "conduction_spin_splitting_coefficient_α_eV_Å": 0}, "structure": {"cell": {"a": 3.733, "b": 10.534, "c": 14.204, "alpha": 75.49, "beta": 83.19, "gamma": 79.43}, "sites": [["C", "2i", 0.0028, 0.1752, 0.222], ["C", "2i", 0.0114, 0.3329, 0.7449], ["C", "2i", 0.0592, 0.7303, 0.6397], ["C", "2i", 0.1202, 0.7168, 0.7368], ["C", "2i", 0.1227, 0.1486, 0.4108], ["C", "2i", 0.1654, 0.707, 0.1585], ["C", "2i", 0.184, 0.2297, 0.6908], ["C", "2i", 0.2127, 0.6281, 0.5834], ["C", "2i", 0.2191, 0.8323, 0.1061], ["C", "2i", 0.2425, 0.0481, 0.3619], ["C", "2i", 0.3954, 0.8329, 0.0124], ["C", "2i", 0.4764, 0.7085, -0.0055], ["H", "2i", 0.0491, 0.8184, 0.8529], ["H", "2i", 0.0852, 0.2546, 0.6179], ["H", "2i", 0.1267, 0.1315, 0.7284], ["H", "2i", 0.1388, 0.9198, 0.1354], ["H", "2i", 0.1699, 0.1342, 0.4868], ["H", "2i", 0.2657, 0.6255, 0.7786], ["H", "2i", 0.325, 0.4333, 0.5823], ["H", "2i", 0.3869, 0.953, 0.3995], ["H", "2i", 0.3873, 0.3201, 0.0701], ["H", "2i", 0.4801, 0.2255, 0.6816], ["H", "2i", 0.4603, 0.921, 0.9597], ["O", "2i", 0.3635, 0.6631, 0.5006], ["N", "2i", 0.0115, 0.4592, 0.7117], ["N", "2i", 0.185, 0.0597, 0.2689], ["N", "2i", 0.1894, 0.4988, 0.6227], ["S", "2i", 0.3358, 0.5906, 0.0909]], "relaxed_in": "r²SCAN+rVV10", "starting_structure": "a measured one from the Crystallography Open Database"}, "ground_state": {"method": "r²SCAN+rVV10", "program": "dft", "energy_above_hull_meV_per_atom": 255, "magnetic_order": "none"}, "notes_on_the_results": {"notes": ["Without the coupling, neither edge is a threefold level that lies clear of the other bands, so no split-off energy is given.", "The remaining notes are on the crystal's structure and ground state.", "Its volume ends 7% smaller than in the measured structure from which it began. The calculation leaves out thermal and zero-point expansion."]}, "run_times": {"this_property": ["r²SCAN single point, 2 runs (56 atoms): 5 s (20 k-points) and 22 s (84 k-points) on 16 vCPUs.", "r²SCAN single point with band energies, 2 runs (56 atoms, 20 k-points): 10 s (bands at 39 k-points) and 16 s (bands at 72 k-points) on 16 vCPUs (AMD EPYC).", "r²SCAN+SOC single point with band energies (56 atoms, 20 k-points, with a search for the band edges over many further k-points): 28 s on 16 vCPUs (Intel Xeon).", "Together these used 22 vCPU-minutes."]}}